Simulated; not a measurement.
{"formula": "Zr3N4", "space_group": "I-43d", "property": "relaxed structure and ground state", "method": {"name": "rVV10", "program": "VASP 6.6.1", "in_general": "The crystal is relaxed with density functional theory in VASP, a plane-wave PAW code, using rVV10, a nonlocal van der Waals functional, with spin. DFT starts from a learned potential's guess (PET-MAD or PET-OMat) where that lies near the starting structure, and from the starting structure too where the guess goes far. A few collinear magnetic orders are tried wherever a moment survives, and the relaxation keeps the starting symmetry unless such an order lowers it. All this is at 0 K, for perfectly ordered crystals, without zero-point energy, spin–orbit coupling or a Hubbard U. VASP gives the energies, forces and stresses, and our own optimiser moves the atoms and the cell, with the stress corrected for the finite cutoff."}, "structure": {"cell": {"a": 6.847}, "sites": [["Zr", "12a", 0.375, 0, 0.25], ["N", "16c", 0.0645, 0.0645, 0.0645]], "relaxed_in": "rVV10", "starting_structure": "a measured one from the Crystallography Open Database", "before_relaxation": {"space_group": "I-43d", "cell": {"a": 6.74}, "sites": [["Zr", "12a", 0.375, 0, 0.25], ["N", "16c", 0.063, 0.063, 0.063]]}}, "values": {"volume_Å3_per_atom": 11.46, "density_g_per_cm3": 6.82, "formation_energy_eV_per_atom": -1.585, "band_gap_eV": 0.74, "least_direct_gap_eV": 0.74, "magnetic_order": "none"}, "measured": ["Measured at an unlisted temperature: a = 6.740 Å (Zerr et al., Nature Materials, 2003; COD 1533301). That crystal was made under high pressure. The relaxed volume is 4.8% larger. In the measured cell, the relaxed fractional coordinates put every atom within 0.02 Å of its measured place."], "notes_on_the_results": {"notes": ["Relaxed Zr₃N₄: space group I-43d, 14 atoms in the primitive cell, 11.46 Å³ per atom, 6.82 g/cm³", "Neighbours: Zr has 8 N (4 at 2.24 and 4 at 2.52 Å) and 8 Zr at 3.20 Å. N has 6 Zr (3 at 2.24 and 3 at 2.52 Å).", "Formation energy: −1.585 eV per atom, from hcp Zr (space group P6_3/mmc) and N₂ molecules.", "Magnetism: no moments survive from a start with parallel spins.", "Band gap (rVV10): 0.74 eV, direct, at Γ."]}, "run_times": {"this_calculation": ["VASP, rVV10 single point, 3 runs (14 atoms): from 43 s (5×5×5 k-mesh) to 49 s (6×6×6 k-mesh) on 16 vCPUs, summing to 2.3 min.", "The learned potential PET-OMat, finite-difference Hessian to precondition DFT's relaxation (14 atoms): 20 s on 4 vCPUs (AMD EPYC).", "VASP, rVV10 relaxation (14 atoms, 4×4×4 k-mesh, 4 steps): 1.8 min on 16 vCPUs (AMD EPYC).", "VASP, rVV10 single point with band energies (14 atoms, 5×5×5 k-mesh, bands at 49 k-points): 87 s on 16 vCPUs (Intel Xeon).", "Together these used 90 vCPU-minutes."]}}